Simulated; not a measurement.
{"formula": "Na4SrSb2", "space_group": "R-3m", "property": "Mössbauer parameters", "of": {"nucleus": "121Sb"}, "method": {"name": "r²SCAN+rVV10", "program": "dft", "known_error": "In our tests its isomer shifts missed 16 measured ones by 0.5 mm/s on average, and its quadrupole couplings missed 83 measured ones of various elements, three of them Sb's, by 10% in the median."}, "notes": ["The parameters are for atoms at rest. Velocities are for the γ ray of 37.13 keV. The coupling is eQVzz, for the ground level's tabulated quadrupole moment Q of −543 mb (Stone, IAEA, INDC(NDS)-0833, 2021).", "The isomer shift is against InSb, from the density at the nucleus by a straight line that is fitted to the measured shifts of 16 sites. In our tests that line put InSb itself at +0.47 mm/s, and not at zero. How well it ranks similar crystals hasn't been tested.", "Spin–orbit coupling is left out, which can move the gradients at and beside Sb. In our tests it moved some heavy elements' by next to nothing, and Bi's in Bi₂Se₃ by over half.", "The remaining notes are on the crystal's structure and ground state.", "The gap in r²SCAN+rVV10 is typically 20 to 30% too narrow, by our tests.", "With spin–orbit coupling a gap in r²SCAN+rVV10 is usually too narrow, so it needn't be nearer the real one than the gap without."], "values": {"sites": {"Sb": {"isomer_shift_mm_per_s": 1.35, "quadrupole_coupling_mm_per_s": -0.9, "Vzz_1e21_V_per_m2": 2.05, "asymmetry": 0, "Vzz_axis": "along c (towards a neighbouring Na)"}}}, "structure": {"cell": {"a": 5.233, "c": 26.063}, "sites": [["Na", "6c", 0, 0, 0.1372], ["Na", "6c", 0, 0, 0.4066], ["Sr", "3a", 0, 0, 0], ["Sb", "6c", 0, 0, 0.2587]], "relaxed_in": "r²SCAN+rVV10", "starting_structure": "a calculated one from the Alexandria database"}, "ground_state": {"method": "r²SCAN+rVV10", "program": "dft", "energy_above_hull_meV_per_atom": 29, "magnetic_order": "none"}, "notes_on_the_results": {"notes": ["By Löwdin's projections, Sb's valence shell holds 1.63 s and 4.54 p electrons, of which the p orbital along the axis of Vzz holds 1.52 electrons, and the two across it 1.51 each on average. These counts move charge from anions to cations, so they compare only between sites with like neighbours, and to about 0.03 electron. In our tests an imbalance of under 0.2 electron followed the gradient poorly. In a few test crystals an s electron was worth about −19 mm/s of shift, and a p electron +1."]}, "run_times": {"this_property": ["r²SCAN+rVV10 single point with electric field gradients (7 atoms, 196 k-points): 18 s on 4 vCPUs (Intel Xeon).", "r²SCAN+rVV10 single point (7 atoms, 196 k-points): 18 s on 4 vCPUs (Intel Xeon).", "Together these used 2.4 vCPU-minutes."]}}